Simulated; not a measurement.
{"formula": "Rb3Pb2I2Br5", "space_group": "I4/mmm", "property": "refractive index and optical absorption", "method": {"name": "r²SCAN+rVV10 by independent particles, moved to HSE06's gap, without excitons, local fields, phonons or spin–orbit coupling", "program": "dft", "known_error": "In our tests on 54 crystals with direct gaps over 1.2 eV, it missed the refractive index measured below the gap by 3% on average, while Abbe numbers were about a quarter too high, and absorption near the edge was often only half the measured."}, "notes": ["If p, d or f levels of Pb and I form a band edge, spin–orbit coupling mixes them, which can shrink the spread between polarisations.", "The onsets share the error of HSE06's gap. In our tests on ten halides of Tl or Pb, HSE06 without spin–orbit coupling missed the measured gap by 0.3 eV on average, either way.", "If this is a halide perovskite, its gap with the coupling is far too narrow: in our tests by 0.5 eV with germanium, and in static cubic cells by 1.1 to 2.1 with tin and 1.5 with lead.", "Coordinates of k are in the reciprocal axes of the conventional cell.", "The remaining notes are on the crystal's structure and ground state.", "Without spin–orbit coupling, the gap in r²SCAN+rVV10 of a halide of Tl or Pb is typically about 10% too narrow.", "With spin–orbit coupling a gap in r²SCAN+rVV10 is usually too narrow, so it needn't be nearer the real one than the gap without."], "caution": "Some of these results are doubtful; see the notes after them.", "values": {"refractive_index_at_long_wavelengths": 2.01, "electronic_permittivity": 4.04, "refractive_index_at_589_nm": 2.17, "refractive_index_at_589_nm_by_polarisation": {"across c": 2.17, "along c": 2.16}, "birefringence_at_long_wavelengths": 0.027, "birefringence_at_589_nm": 0.01, "abbe_number": null, "onset_of_direct_absorption_at_1_per_μm_eV": 2.51, "onset_above_band_gap_eV": 0.01, "onset_of_direct_absorption_at_10_per_μm_eV": 3.16, "direct_absorption_at_589_nm_per_μm": 0, "efficiency_of_an_ideal_solar_cell_0.5_μm_thick_by_direct_absorption_percent": 12.1}, "structure": {"cell": {"a": 5.842, "c": 29.692}, "sites": [["Rb", "2a", 0, 0, 0], ["Rb", "4e", 0, 0, 0.1727], ["Pb", "4e", 0, 0, 0.3996], ["I", "4e", 0, 0, 0.2943], ["Br", "2b", 0, 0, 0.5], ["Br", "8g", 0, 0.5, 0.0935]], "relaxed_in": "r²SCAN+rVV10", "starting_structure": "a calculated one from the Alexandria database"}, "ground_state": {"method": "r²SCAN+rVV10", "program": "dft", "energy_above_hull_meV_per_atom": 58, "magnetic_order": "none"}, "notes_on_the_results": {"notes": ["Every transition is moved up by 0.26 eV, which makes the least direct gap 2.51 eV, as in HSE06. That is also its band gap.", "The transition across r²SCAN+rVV10's least direct gap, at the zone-boundary point k = (0.5, 0.5, 0), is allowed: its Kane energy 2|p|²/m is 3.10 eV, as a mean over polarisations (4.7 across c and 0.00 along c). Another strong transition lies only 0.06 eV higher, and isn't counted.", "Some polarisation reaches 1 per μm at 2.51 eV, and at 3.23 eV all of them do, a spread of 0.72 eV. By axis, it is first reached at 2.51 eV across c and 3.23 eV along c.", "Up to 10 eV, the mean ε₂, smoothed by 0.1 eV, has peaks of 4.7 at 4.6 eV, 3.7 at 6.8 eV and 3.6 at 8.2 eV.", "The mean index rises by 0.2696 from 656 to 486 nm, for an Abbe number of 4.3, which doesn't count, since the crystal absorbs at or near those wavelengths.", "Sunlight (AM1.5G) offers 6.1 mA/cm² above the band gap of 2.51 eV, of which a film 500 nm thick on a mirror, with no reflection at its front, absorbs 5.9. With only the radiative loss of a perfect absorber with that gap, a film's efficiency would be 12.1%.", "Spin–orbit coupling, which is left out, narrows the least direct gap by 0.98 eV, and may move the onsets by as much. The absorption at 589 nm could then be much stronger. A solar cell's efficiency could be far from this one."]}, "run_times": {"this_property": ["HSE06 single point with band energies (12 atoms, 25 k-points, bands at 2 k-points): 17 s on 16 vCPUs (Intel Xeon).", "r²SCAN+rVV10 single point with independent-particle optics (12 atoms, 49 k-points, 146 bands, k·p interpolation between the k-points): 2.3 min on 4 vCPUs (Intel Xeon).", "r²SCAN+rVV10 single point with independent-particle optics (12 atoms, 49 k-points, 1 k-point for the optics, 27 empty bands): 60 s on 4 vCPUs (Intel Xeon).", "Together these used 18 vCPU-minutes."]}}